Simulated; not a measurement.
{"formula": "Cu2Ge2AsP3", "space_group": "C2", "property": "lattice thermal conductivity", "of": {"temperature_K": 600}, "method": {"name": "the phonons' Boltzmann equation with three-phonon, four-phonon and isotope scattering but none by electrons, and wave-like tunnelling between branches, on forces from r²SCAN", "program": "The DFT code, phono3py 4.13 and FourPhonon 1.3, with our own scripts for the force constants", "known_error": "In our test on six metals, against the lattice's part in published calculations that have the electrons' scattering, three came within 15% and three were about 2 to 4 times too high, and four carbides and nitrides that we checked for their high values were 4 to 9 times too high."}, "notes": ["As and P are ordered here on sites with like surroundings, over which a real sample may mix them at random. The conductivity is the ordered model's. Scattering by disorder is left out, so the disordered alloy's may be several times lower, above all where it mixes unlike masses.", "The conductivity is a mean over directions, for the perfect lattice as it is at 0 K, whether or not that survives to this temperature.", "The force constants were fitted to the forces in 178 randomly displaced supercells, without the long-range forces of Born charges, which need a gap.", "In r²SCAN the crystal has no gap, or one of under 0.1 eV. Heat that electrons carry, which is most of a good metal's, is left out, and so is their scattering of phonons. In our test, InAs, InSb and black phosphorus, whose calculated gaps are under 0.1 eV, came within 13% of their measured conductivities. Cu, TiC and θ-TaN came within 15% of the lattice's part in published calculations that have that scattering, but W was 4 times as high. Al was about 2 to 3.5 times as high as published even without it. TiN, HfN, TaC and NbC, which were checked for their high values, were 4 to 9 times as high as published lattice parts.", "The strongest bonds set the cubic forces' share, which says little of a loosely held atom.", "The carriers' medians are weighted by the heat that each mode carries, and that of the free path needn't be the product of the other two. These medians follow whichever modes still carry the heat, so more scattering can raise them.", "Branches are counted from the lowest at each wavevector.", "The phonons' mesh has 1,430 wavevectors, and a listed mode's share of the heat is that of all its equivalent wavevectors together. The modes nearest Γ also stand for the longer waves that the mesh misses, so their shares, and those of the lowest frequencies, depend on the mesh. The four-phonon rates are sampled at random, so the lifetime and share of a mode that is scattered mostly that way can be far off.", "Tunnelling between branches is in the conductivity, and is left out of the shares of the heat and of the medians.", "An element's sites are numbered in the order in which the structure lists them.", "The heat capacity and the diffusivity too are the vibrations' alone.", "The supercells' electrons are smeared by 0.2 eV, which weakens any anomaly that comes from the Fermi surface.", "Wavevectors q are in the reciprocal axes of the conventional cell."], "caution": "Some of these results are doubtful; see the notes after them.", "values": {"conductivity_W_per_m_K": 7.0, "conductivity_by_axis_W_per_m_K": {"a": 7.7, "b": 5.8, "c": 7.4}, "isotopically_pure_conductivity_W_per_m_K": 7.0, "conductivity_in_100_nm_grains_W_per_m_K": 4.0, "conductivity_by_axis_within_one_100_nm_grain_W_per_m_K": {"a": 4.4, "b": 3.3, "c": 4.1}, "frequency_below_which_heat_is_carried_in_100_nm_grains_cm-1": {"50%": 62, "90%": 134}, "percent_of_heat_by_the_lowest_three_branches_in_100_nm_grains": 75, "lattice_thermal_diffusivity_mm2_per_s": 3.3, "isochoric_heat_capacity_MJ_per_m3_K": 2.1, "heat_carriers": {"median_free_path_nm": 67, "median_speed_km_per_s": 2.6, "median_lifetime_ps": 23, "percent_of_heat_capacity_that_carries_half_the_heat": 0.75}, "frequency_below_which_heat_is_carried_cm-1": {"50%": 47, "90%": 106}, "percent_of_heat_by_frequency_cm-1": {"0 to 20": 10, "20 to 40": 26, "40 to 60": 28, "60 to 80": 19, "80 to 100": 6, "100 to 120": 4, "120 to 140": 2, "over 140": 5}, "percent_of_heat_by_branch": {"1": 24, "2": 33, "3": 27, "4": 2, "5": 2, "6": 2, "7 to 24": 10}, "modes_that_carry_the_most_heat": [{"branch": 3, "at": "q = (0, 0, 1/11)", "equivalent_wavevectors": 2, "frequency_cm-1": 33, "speed_km_per_s": 5.3, "lifetime_ps": 82, "percent_of_heat": 2.5}, {"branch": 3, "at": "q = (0, 1/13, 1/11)", "equivalent_wavevectors": 4, "frequency_cm-1": 43, "speed_km_per_s": 5.3, "lifetime_ps": 51, "percent_of_heat": 2.5}, {"branch": 3, "at": "q = (1/5, 0, −1/11)", "equivalent_wavevectors": 2, "frequency_cm-1": 35, "speed_km_per_s": 5.3, "lifetime_ps": 74, "percent_of_heat": 2.3}, {"branch": 3, "at": "q = (1/5, 0, 0)", "equivalent_wavevectors": 2, "frequency_cm-1": 32, "speed_km_per_s": 5.0, "lifetime_ps": 81, "percent_of_heat": 2.2}, {"branch": 3, "at": "q = (1/5, 1/13, −1/11)", "equivalent_wavevectors": 4, "frequency_cm-1": 44, "speed_km_per_s": 5.2, "lifetime_ps": 43, "percent_of_heat": 2.1}, {"branch": 2, "at": "q = (0, 1/13, 0)", "equivalent_wavevectors": 2, "frequency_cm-1": 15, "speed_km_per_s": 3.1, "lifetime_ps": 240, "percent_of_heat": 1.9}, {"branch": 2, "at": "q = (1/5, 1/13, 0)", "equivalent_wavevectors": 4, "frequency_cm-1": 25, "speed_km_per_s": 3.0, "lifetime_ps": 100, "percent_of_heat": 1.7}, {"branch": 2, "at": "q = (1/5, 0, 0)", "equivalent_wavevectors": 2, "frequency_cm-1": 20, "speed_km_per_s": 3.1, "lifetime_ps": 150, "percent_of_heat": 1.6}], "heat_capacity_weighted_anharmonic_linewidth_percent_of_frequency": 2.4, "cubic_forces_at_classical_thermal_displacements_percent_of_harmonic": 29, "four_phonon_percent_of_heat_carrying_phonons_scattering": 17, "tunnelling_percent_of_conductivity": 2}, "structure": {"cell": {"a": 11.903, "b": 5.291, "c": 5.463, "beta": 116.83}, "sites": [["Cu", "4c", 0.1325, 0, 0.8706], ["Ge", "4c", 0.1259, 0.4825, 0.3815], ["As", "2a", 0, 0.763, 0], ["P", "2b", 0, 0.2184, 0.5], ["P", "4c", 0.2497, 0.2359, 0.2406]], "relaxed_in": "r²SCAN", "starting_structure": "a calculated one from the Open Quantum Materials Database"}, "ground_state": {"method": "r²SCAN", "program": "dft", "energy_above_hull_meV_per_atom": 57, "magnetic_order": "none"}, "notes_on_the_results": {"notes": ["Its phonons live so long that scattering by electrons, which is left out, may well dominate. So the conductivity may be several times too high, and fall too fast with temperature.", "The conductivity would be 22% higher without four-phonon scattering, and unchanged in the relaxation-time approximation.", "Our own correction for the longest sound waves, which phono3py's mesh samples poorly, gives 12% of the conductivity.", "The grains' walls are taken to scatter every phonon. The conductivity in grains includes 0.15 W/(m K) of tunnelling, which was calculated again with the walls' scattering added to the modes' widths. The values by axis within one grain include tunnelling.", "By the fitted force constants, the lowest optical mode at Γ is 92 cm⁻¹, with 53% of its kinetic energy on Cu, 17% on As, 16% on Ge and 14% on P (11% on P2); and the lowest mode of the waves that double the cell, at q = (1/2, 1/2, 0), is 54 cm⁻¹, with 48% of its kinetic energy on Ge, 20% on As, 18% on P (11% on P2) and 14% on Cu. A mode can be low because its atoms are heavy, so these shares needn't show which atom is held most loosely.", "A separate calculation of its harmonic spectrum, by frozen waves, found no imaginary mode at its own wavevectors."]}, "run_times": {"this_property": ["Drawing of randomly displaced supercells: 1 s on 4 vCPUs (Intel Xeon).", "r²SCAN single point, 182 runs: from 10 s (24 atoms, 48 k-points) to 94 s (40 atoms, 72 k-points) on 16 vCPUs, summing to 70 min.", "phono3py and FourPhonon, phonon Boltzmann transport with three-phonon scattering and randomly sampled four-phonon processes, after a fit of force constants to given forces (8 atoms, 1,430 three-phonon q-points): 5.2 min on 16 vCPUs (Intel Xeon).", "Together these used 20 vCPU-hours."]}}